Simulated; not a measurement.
{"formula": "CaZn6Ge2", "space_group": "P4/mmm", "property": "optical response and colour of a metal", "method": {"name": "r²SCAN", "program": "dft", "known_error": "In our tests on 21 metals, its reflectance near 633 nm missed the measured one by 4 percentage points in the median, but by 19 to 28 in copper, TiN and AuAl₂, and in an earlier test by 38 in VN."}, "notes": ["The spectrum is that of independent particles, without local fields or spin–orbit coupling. The free electrons' damping isn't calculated, but taken as 0.1 eV. The transitions between bands are smeared by 0.1 eV, and their lifetimes, which would smooth peaks and dips, are left out.", "A reflectance is a flat surface's at normal incidence, and the colour is that of its mirror reflection in daylight. They and ε are means over polarisations. The film is free-standing and has that mean ε, and the sunlight is AM1.5G. The sphere is far smaller than the wavelength, and a value for a range is a mean over photon energy. The dip is the lowest clear local minimum from 390 to 750 nm, and its place is only rough.", "The lowest plasmon is taken as the first energy at which ε₁ rises through zero with an ε₂ under 2, or under 5 if that zero is sharp. The strongest peak of energy loss can lie far higher. Over 8 eV ε₁ often grazes zero, so the plasmon can be many eV wide, and another zero could have counted. Its energy hasn't been tested against measurement."], "values": {"unscreened_plasma_energy_of_free_electrons_eV": 6.16, "least_unscreened_plasma_energy_over_polarisations_eV": 5.91, "polarisation_of_plasmon_and_onset": "along c", "lowest_plasmon_eV": 13.32, "interband_onset_eV": null, "reflectance_percent": {"450 nm": 67, "550 nm": 59, "633 nm": 59, "650 nm": 59}, "permittivity_at_633_nm": {"ε1": -5.3, "ε2": 27}, "dip_in_reflectance": {"wavelength_nm": 560, "reflectance_percent": 59}, "interband_ε2": {"0.5 eV": 34, "0.75 eV": 24, "1 eV": 27, "1.25 eV": 39, "1.5 eV": 38, "2 eV": 26, "3 eV": 23, "5 eV": 4.1}, "plasmonic_quality_−ε1/ε2_at_633_nm": 0.2, "colour_CIELAB": {"L*": 82, "a*": 2, "b*": -6, "C*": 6}, "sunlight_absorbed_by_an_opaque_piece_percent": 35, "daylight_through_a_10_nm_film_percent": 17, "width_of_hyperbolic_range_eV": 0.0, "absorption_of_a_small_sphere_in_water_um2_per_um3": {"400 to 700 nm": 8.5, "700 to 1350 nm": 4.8}, "mean_interband_ε2_from_800_to_2500_nm": 31}, "structure": {"cell": {"a": 4.058, "c": 9.261}, "sites": [["Ca", "1a", 0, 0, 0], ["Zn", "1b", 0, 0, 0.5], ["Zn", "1d", 0.5, 0.5, 0.5], ["Zn", "4i", 0, 0.5, 0.3081], ["Ge", "2h", 0.5, 0.5, 0.1405]], "relaxed_in": "r²SCAN", "starting_structure": "a calculated one from the Alexandria database"}, "ground_state": {"method": "r²SCAN", "program": "dft", "energy_above_hull_meV_per_atom": 73, "magnetic_order": "none"}, "notes_on_the_results": {"notes": ["The free electrons' plasma energy is 6.16 eV (5.9 across c and 6.6 along c). The plasmon is given for light polarised along c, where the crystal conducts best. That polarisation's ε₁ first rises through zero at 0.93 eV, but with an ε₂ of 50 that is too damped to count as a plasmon. The lowest zero that is sharp, or has little loss, is the plasmon at 13.32 eV.", "Up to 8 eV, the mean ε₂ of the transitions between bands has a local peak of 39 at 1.3 eV. For light polarised along c, the ε₂ of the transitions between bands is already over 1 at 0.3 eV, the lowest energy that is looked at, so no onset is given. A clear window, in which it stays under 1 just above the plasmon, is looked for only where the plasmon lies under 5 eV.", "At 633 nm, by axis, ε is 4.5 + 20i across c and −25 + 40i along c. Depending on the polarisation, it reflects 51% across c and 76% along c, a contrast of 25 points.", "The absorption of a small sphere of it in water has no strong, clear peak between 0.5 and 5 eV, but rises to 61 μm² per μm³ by 5 eV. The sphere's plasmon needs ε₁ near −3.5 and a small ε₂.", "From 1.73 eV to 2.72 eV, ε₁ is negative for one polarisation and positive for another, and that is the widest of several such stretches. But to count as hyperbolic it has to be larger in size than ε₂ in both, and no such range is 0.05 eV wide. Within that stretch it comes nearest at 2.32 eV, where ε is 9.1 + 22i across c and −23 + 26i along c."]}, "run_times": {"this_property": ["r²SCAN single point with independent-particle optics (9 atoms, 384 k-points, 192-point k-mesh for the optics, 108 bands, k·p interpolation between the k-points): 51 s on 4 vCPUs (AMD EPYC)."]}}